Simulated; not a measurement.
{"formula": "SrAg3Mn4O12", "space_group": "Im-3", "property": "Bader charges", "method": {"name": "r²SCAN+U (U = 1.7 eV on Mn), with Bader's analysis of the density", "program": "our DFT code", "known_error": "In our tests on over 100 crystals, our DFT code's and VASP's mean charges of an element differed by 0.01 e in the median, and by about 0.3 e at most, in perchlorates, where our DFT code's match a calculation with all the electrons."}, "notes": ["A Bader charge is not an oxidation state: in a salt it's usually smaller, and in an alloy it also counts how the atoms share the space.", "Our own script averages the atoms' charges, and gives any maximum of the density on a bond between two like atoms of a non-metal or metalloid to those atoms.", "Electrons between the atoms, as in an electride, count as an atom's unless the density has a maximum there.", "The remaining notes are on the crystal's structure and ground state.", "r²SCAN+U can choose the wrong magnetic order, or give one to a crystal that really has none."], "caution": "The crystal's structure or ground state is in some doubt; see the notes after the results.", "values": {"mean_charges_e": {"Ag": 1.2, "Sr": 1.62, "Mn": 1.9, "O": -1.07}, "mean_basin_volumes_Å3": {"Ag": 13.1, "Sr": 14.0, "Mn": 7.3, "O": 10.8}}, "structure": {"cell": {"a": 7.521}, "sites": [["Ag", "6b", 0, 0.5, 0.5], ["Sr", "2a", 0, 0, 0], ["Mn", "8c", 0.25, 0.25, 0.25], ["O", "24g", 0, 0.1845, 0.3005]], "relaxed_in": "r²SCAN+U (U = 1.7 eV on Mn)", "starting_structure": "a calculated one from the Open Quantum Materials Database"}, "ground_state": {"method": "r²SCAN+U", "program": "our DFT code", "energy_above_hull_meV_per_atom": 39, "magnetic_order": "ferromagnetic", "kind_of_order_is_decided_in_this_method": false}, "notes_on_the_results": {"notes": ["The remaining notes are on the crystal's structure and ground state.", "The magnetic order is undecided, since the lowest states are too close to rank with confidence.", "The crystal comes out as a metal with its U, which suits insulators: a U favours moments, and an order of charges or orbitals that would open a gap can be missed."]}, "run_times": {"this_property": ["Our DFT code, r²SCAN+U single point with Bader charges (20 atoms, 8×8×8 k-mesh, spin-polarised): 32 s on 16 vCPUs (AMD EPYC)."]}}